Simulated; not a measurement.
{"formula": "AgAsO3", "space_group": "C2/m", "property": "infrared spectrum", "method": {"name": "r²SCAN, from the harmonic vibrations at Γ and the Born charges", "program": "dft", "known_error": "In our tests of r²SCAN on 200 measured infrared and Raman lines of 41 crystals, half of the frequencies were within 1.6% and nine in ten within 7%, soft ones worst, but no intensity was compared with a measurement."}, "notes": ["By symmetry, the optical modes are 8Ag + 7Bg, seen in Raman spectra alone; and 5Au + 7Bu, seen in infrared spectra alone.", "Only a few kinds of bond are examined in naming a mode's motion, so it may also stretch others.", "The lines are at their harmonic, transverse frequencies. Stability away from Γ wasn't calculated. Intensities are areas, averaged over directions and for a mole of the formula as it's written. A relative one has the largest as 100, and is null where symmetry forbids the line. Brackets give the direction of the field that is absorbed. Only the main shares of the kinetic energy are given.", "The remaining notes are on the crystal's structure and ground state.", "r²SCAN puts Cu's and Ag's filled d levels too high, so such a compound's gap is typically 0.8 to 1.5 eV too narrow, and can close."], "caution": "Some of these results are doubtful; see the notes after them.", "values": {"infrared_active_lines": 12, "strongest_line_cm-1": 508, "its_intensity_km_per_mol": 735, "total_intensity_km_per_mol": 2995, "highest_polar_longitudinal_frequency_cm-1": 735, "lines": [{"frequency_cm-1": 54, "symmetry": "Bg", "relative_intensity": null, "raman_active": true, "kinetic_energy": "Ag 99%"}, {"frequency_cm-1": 79, "symmetry": "Bu (⊥ b)", "relative_intensity": 3, "raman_active": false, "kinetic_energy": "Ag 53%, As 28%, O 19%"}, {"frequency_cm-1": 106, "symmetry": "Au (∥ b)", "relative_intensity": 3, "raman_active": false, "kinetic_energy": "Ag 53%, As 29%, O 18%"}, {"frequency_cm-1": 110, "symmetry": "Ag", "relative_intensity": null, "raman_active": true, "kinetic_energy": "Ag 99%"}, {"frequency_cm-1": 138, "symmetry": "Bu (⊥ b)", "relative_intensity": 8, "raman_active": false, "kinetic_energy": "Ag 49%, O 29%, As 22%"}, {"frequency_cm-1": 186, "symmetry": "Ag", "relative_intensity": null, "raman_active": true, "kinetic_energy": "Ag 99%"}, {"frequency_cm-1": 203, "symmetry": "Bg", "relative_intensity": null, "raman_active": true, "kinetic_energy": "As 96%"}, {"frequency_cm-1": 238, "symmetry": "Bg", "relative_intensity": null, "raman_active": true, "kinetic_energy": "O 99%"}, {"frequency_cm-1": 268, "symmetry": "Ag", "relative_intensity": null, "raman_active": true, "kinetic_energy": "O 100%"}, {"frequency_cm-1": 333, "symmetry": "Bu (⊥ b)", "relative_intensity": 0, "raman_active": false, "kinetic_energy": "O 88%"}, {"frequency_cm-1": 339, "symmetry": "Au (∥ b)", "relative_intensity": 50, "raman_active": false, "kinetic_energy": "O 80%, As 20%"}, {"frequency_cm-1": 349, "symmetry": "Ag", "relative_intensity": null, "raman_active": true, "kinetic_energy": "O 96%"}, {"frequency_cm-1": 361, "symmetry": "Bu (⊥ b)", "relative_intensity": 60, "raman_active": false, "kinetic_energy": "O 80%, As 20%"}, {"frequency_cm-1": 389, "symmetry": "Ag", "relative_intensity": null, "raman_active": true, "kinetic_energy": "As 94%"}, {"frequency_cm-1": 392, "symmetry": "Bg", "relative_intensity": null, "raman_active": true, "kinetic_energy": "As 91%"}, {"frequency_cm-1": 480, "symmetry": "Bu (⊥ b)", "relative_intensity": 82, "raman_active": false, "kinetic_energy": "O 83%, As 17%", "motion": "stretches As–O"}, {"frequency_cm-1": 484, "symmetry": "Bg", "relative_intensity": null, "raman_active": true, "kinetic_energy": "O 93%", "motion": "stretches As–O"}, {"frequency_cm-1": 491, "symmetry": "Ag", "relative_intensity": null, "raman_active": true, "kinetic_energy": "O 99%", "motion": "stretches As–O"}, {"frequency_cm-1": 508, "symmetry": "Au (∥ b)", "relative_intensity": 100, "raman_active": false, "kinetic_energy": "O 83%, As 17%", "motion": "stretches As–O"}, {"frequency_cm-1": 565, "symmetry": "Bu (⊥ b)", "relative_intensity": 23, "raman_active": false, "kinetic_energy": "O 95%", "motion": "stretches As–O"}, {"frequency_cm-1": 570, "symmetry": "Au (∥ b)", "relative_intensity": 0, "raman_active": false, "kinetic_energy": "O 99%", "motion": "stretches As–O"}, {"frequency_cm-1": 621, "symmetry": "Bg", "relative_intensity": null, "raman_active": true, "kinetic_energy": "O 97%", "motion": "stretches As–O"}, {"frequency_cm-1": 649, "symmetry": "Bu (⊥ b)", "relative_intensity": 77, "raman_active": false, "kinetic_energy": "O 66%, As 34%", "motion": "stretches As–O"}, {"frequency_cm-1": 677, "symmetry": "Au (∥ b)", "relative_intensity": 0, "raman_active": false, "kinetic_energy": "O 100%", "motion": "stretches As–O"}, {"frequency_cm-1": 712, "symmetry": "Ag", "relative_intensity": null, "raman_active": true, "kinetic_energy": "O 99%", "motion": "stretches As–O"}, {"frequency_cm-1": 741, "symmetry": "Ag", "relative_intensity": null, "raman_active": true, "kinetic_energy": "O 99%", "motion": "stretches As–O"}, {"frequency_cm-1": 742, "symmetry": "Bg", "relative_intensity": null, "raman_active": true, "kinetic_energy": "O 98%", "motion": "stretches As–O"}]}, "structure": {"cell": {"a": 4.998, "b": 8.443, "c": 6.243, "beta": 112.3}, "sites": [["Ag", "4i", 0.2101, 0, 0.4165], ["As", "4g", 0, 0.3299, 0], ["O", "4i", 0.3041, 0, 0.8196], ["O", "8j", 0.2218, 0.3085, 0.8219]], "relaxed_in": "r²SCAN", "starting_structure": "a calculated one from the Open Quantum Materials Database"}, "ground_state": {"method": "r²SCAN", "program": "dft", "energy_above_hull_meV_per_atom": 7, "magnetic_order": "none"}, "notes_on_the_results": {"notes": ["The second strongest line, at 480 cm⁻¹, is 82% as strong as the strongest, so a small error could make them change places.", "The Born charges, as means over directions and each element's atoms, are 1.39 for Ag, 4.36 for As and −1.92 for O. A line's dipole needn't follow from the mean Born charges, since their principal values run from 1.13 to 1.82 for Ag, from 3.23 to 4.97 for As and from −2.55 to −1.16 for O.", "The remaining notes are on the crystal's structure and ground state.", "The crystal lies 7 meV per atom above another structure of this formula, one from the Materials Project in space group R-3."]}, "run_times": {"this_property": ["r²SCAN DFPT Γ-point phonons, permittivity and Born charges with their ground state (10 atoms, 192 k-points, 648-point k-mesh for the density and further k-points of its own for the field's response): 90 s on 16 vCPUs (AMD EPYC)."]}}